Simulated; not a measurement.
{"formula": "Ge4Se3S", "space_group": "P-1", "property": "a dopant's or impurity's charge states, levels and formation energy", "of": {"defect": "Al on Ge's site", "site": ["Ge", "2i", 0.2418, 0.616, 0.6208]}, "series": ["Guests on Ge's site in Ge4Se3S (P-1)", "Al on Ge's site in different crystals"], "results": {"r²SCAN+rVV10": {"method": {"name": "r²SCAN+rVV10 supercell at one k-point, searched from several starting structures in PBEsol, corrected for its size, and set against HSE06's band edges, with the energies of the states that are stable or nearly so from a larger supercell of 144 atoms at four k-points", "program": "VASP 6.6.1 for the supercells and the alignment of the band edges, and our DFT code for the host's permittivities, gap in HSE06 and competing phases, with our own scripts for the search, the relaxations and the size correction", "known_error": "As it's run here, 23 levels of single acceptors were 0.20 eV from measured ones on average, or 48% of their mean depth, and mostly too deep. It gave no value for 1 more, which may be the harder ones. The tests of the method as it's run here weren't blind: the calculation, and our rules for which values count, were refined after results on those cases had been seen, though nothing was fitted to them. With earlier builds and no larger supercell, a blind test missed our pass mark on 15 acceptors, whose depths were 0.20 eV from measured ones on average (75% of the mean depth), and mostly too large. Formation energies were checked only for 8 interstitial 3d metals in Si, and were 0.43 eV (16%) from measured ones on average, and mostly too low.", "formation_energies": "They are VASP's, all shifted by under 0.01 eV, which is our DFT code's difference from it on single points at a charge of 0, each with its own elements. That is because VASP's PAW files here are lighter."}, "values": {"host_band_gap_in_HSE06_eV": 1.46, "stable_charges": [1, 0, -1], "transition_levels": [{"charges": "+1/0", "above_valence_band_eV": 0.58, "below_conduction_band_eV": 0.87}, {"charges": "0/-1", "above_valence_band_eV": 0.79, "below_conduction_band_eV": 0.67}], "formation_energy_with_fermi_level_at_valence_band_top_eV": {"+1": 1.29, "0": 1.88, "-1": 2.66}, "formation_energy_with_fermi_level_in_mid_gap_eV": 1.88, "growth_for_these_energies": {"favours_the_defect": "most", "chemical_potentials_from_elements_at_0_K_eV": {"Al": -2.25, "Ge": 0.0}, "in_equilibrium_with": ["the phases into which the crystal would decompose, in its place", "elemental Ge", "solid GeS₂ from the Materials Project", "solid Al₂S₃ from the Materials Project"]}, "unpaired_electrons": {"+1": 0, "0": 1, "-1": 0}}, "bader_charges": {"method": "Bader's partition of r²SCAN+rVV10's density in our DFT code, on VASP's structures and spins, in units of e. They are usually much smaller than formal charges.", "by_the_cell's_charge": {"+1": {"guest": 2.19, "atom_that_it_replaces": 0.74, "nearest_neighbours": [{"element": "Se", "count": 3, "mean_charge": -0.94, "in_the_perfect_crystal": -0.68}, {"element": "S", "count": 1, "mean_charge": -1.13, "in_the_perfect_crystal": -0.86}]}, "0": {"guest": 1.65, "atom_that_it_replaces": 0.74, "nearest_neighbours": [{"element": "Se", "count": 2, "mean_charge": -0.94, "in_the_perfect_crystal": -0.68}, {"element": "S", "count": 1, "mean_charge": -1.12, "in_the_perfect_crystal": -0.86}]}, "−1": {"guest": 1.49, "atom_that_it_replaces": 0.74, "nearest_neighbours": [{"element": "Ge", "count": 1, "mean_charge": 0.5, "in_the_perfect_crystal": 0.74}, {"element": "Se", "count": 2, "mean_charge": -0.93, "in_the_perfect_crystal": -0.68}, {"element": "S", "count": 1, "mean_charge": -1.1, "in_the_perfect_crystal": -0.86}]}}}, "second_code": {"method": "Our DFT code repeated the stable states in r²SCAN+rVV10 as single points on VASP's structures and spins, with its own PAW files and its own energies of the elements. It then searched each for a lower electronic state, with the spin free and the atoms held. The structures, the band edges, any change in a larger supercell and any hydrogen-like estimate are taken from the first calculation, so those aren't checked.", "levels_above_valence_band": {"(+1/0)": {"VASP_eV": 0.58, "dft_eV": 0.58, "difference_as_percent_of_the_gap": -0.5}, "(0/−1)": {"VASP_eV": 0.79, "dft_eV": 0.81, "difference_as_percent_of_the_gap": 1.6}}, "formation_energy_from_the_elements_in_mid_gap": {"VASP_eV": -0.37, "dft_eV": -0.37, "difference_as_percent": -0.5}, "search_by_charge": {"+1": "It found no state more than 0.05 eV lower.", "0": "It found no state more than 0.05 eV lower.", "−1": "It found no state more than 0.05 eV lower."}}, "g0w0": {"method": "Our DFT code ran G₀W₀ from r²SCAN, without spin–orbit coupling, on the host's own cell, with a k-mesh of 3×3×2, and on the defect's closed shells, with the supercell's 64 sites and one k-point. A closed shell's quasiparticle gives the level with the atoms held, and our own code corrects that for the cell's size, taking its charge as a point. VASP's energy of the relaxation that follows is added where an electron leaves, and subtracted where one arrives. A level that takes several electrons at once is the mean of its steps. These levels weren't converged in the cell's size or checked against measurements, and a d or f level can depend strongly on the functional from which G₀W₀ starts.", "host's_gap_eV": 1.6, "levels": {"(+1/0)": {"r²SCAN+rVV10's_level_as_percent_of_HSE06's_gap": 40, "G₀W₀'s_level_above_its_valence_band_eV": 0.75, "as_percent_of_its_gap": 47, "steps": [{"from_charge": 1, "to_charge": 0, "G₀W₀'s_level_with_the_atoms_held_eV": 1.29, "r²SCAN+rVV10's_relaxation_energy_eV": 0.49, "change_in_a_larger_supercell_eV": -0.04}]}, "(0/−1)": {"r²SCAN+rVV10's_level_as_percent_of_HSE06's_gap": 54, "G₀W₀'s_level_above_its_valence_band_eV": 0.86, "as_percent_of_its_gap": 54, "steps": [{"from_charge": -1, "to_charge": 0, "G₀W₀'s_level_with_the_atoms_held_eV": 0.5, "r²SCAN+rVV10's_relaxation_energy_eV": 0.34, "change_in_a_larger_supercell_eV": 0.02}]}}}}, "HSE06": {"method": {"name": "HSE06 supercell at one k-point, with the atoms relaxed from where r²SCAN+rVV10 left them after a search in PBEsol, and also from where the other hybrid did, and corrected for its size, with r²SCAN+rVV10's changes of energy in a larger supercell of 144 atoms at four k-points", "program": "Our DFT code, after the semilocal runs in VASP 6.6.1, with our own scripts for the search, the relaxations and the size correction", "known_error": "As it's run here, 22 levels of single acceptors were 0.12 eV from measured ones on average, or 29% of their mean depth. It gave no value for 2 more, which may be the harder ones. The tests of the method as it's run here weren't blind: the calculation, and our rules for which values count, were refined after results on those cases had been seen, though nothing was fitted to them."}, "values": {"host_band_gap_eV": 1.47, "stable_charges": [1, 0, -1], "transition_levels": [{"charges": "+1/0", "above_valence_band_eV": 0.7, "below_conduction_band_eV": 0.77}, {"charges": "0/-1", "above_valence_band_eV": 0.73, "below_conduction_band_eV": 0.73}], "capture_of_a_carrier": {"check_of_the_relaxation_energy": {"method": "r²SCAN+rVV10 in VASP, on its own structures, corrected for each cell's size", "in_the_first_supercell_at_one_k_point_eV": 0.34, "in_144_atoms_with_four_k_points_eV": 0.4}, "charge_before": -1, "captures": "hole", "zero_phonon_line_eV": 0.73, "relaxation_energy_eV": 0.45, "mean_phonon_energy_meV": 16, "huang_rhys_factor": 28.5, "classical_barrier_to_nonradiative_capture_eV": 0.04, "emission_peak_if_radiative_eV": null, "emission_width_at_300_K_eV": null}}}, "DD-RSH-CAM": {"method": {"name": "DD-RSH-CAM supercell at one k-point, with the atoms relaxed from where r²SCAN+rVV10 left them after a search in PBEsol, and also from where the other hybrid did, and corrected for its size, with r²SCAN+rVV10's changes of energy in a larger supercell of 144 atoms at four k-points", "program": "Our DFT code, after the semilocal runs in VASP 6.6.1, with our own scripts for the search, the relaxations and the size correction", "known_error": "As it's run here, 20 levels of single acceptors were 0.53 eV from measured ones on average, or 122% of their mean depth, and mostly too deep. We count that as a miss. It gave no value for 4 more, which may be the harder ones. The tests of the method as it's run here weren't blind: the calculation, and our rules for which values count, were refined after results on those cases had been seen, though nothing was fitted to them."}, "values": {"host_band_gap_eV": 1.41, "stable_charges": [1, 0, -1], "transition_levels": [{"charges": "+1/0", "above_valence_band_eV": 0.68, "below_conduction_band_eV": 0.73}, {"charges": "0/-1", "above_valence_band_eV": 0.72, "below_conduction_band_eV": 0.7}], "capture_of_a_carrier": {"check_of_the_relaxation_energy": {"method": "r²SCAN+rVV10 in VASP, on its own structures, corrected for each cell's size", "in_the_first_supercell_at_one_k_point_eV": 0.34, "in_144_atoms_with_four_k_points_eV": 0.4}, "charge_before": -1, "captures": "hole", "zero_phonon_line_eV": 0.72, "relaxation_energy_eV": 0.41, "mean_phonon_energy_meV": null, "huang_rhys_factor": null, "classical_barrier_to_nonradiative_capture_eV": 0.05, "emission_peak_if_radiative_eV": null, "emission_width_at_300_K_eV": null}}}}, "formation_energy_from_the_elements_in_mid_gap": {"about": "The guest comes from its element at 0 K, and any atom that it replaces returns to its own, so no compound limits their chemical potentials. The Fermi level is in the middle of HSE06's gap, and each method has its own lowest charge there. The elements have r²SCAN's structures and magnetic orders in each method, but for weak moments and moves worth under 0.05 eV, and any change that r²SCAN found in a larger supercell is added in each. Unless it's noted otherwise, the r²SCAN and rev-vdW-DF2 values are VASP's, shifted by our DFT code's difference from it on single points in r²SCAN. The HSE06 value comes from the same code and supercells as its levels, with no dispersion forces. The rev-vdW-DF2 value comes from single points in VASP on r²SCAN's structures and spins, at each charge within 0.5 eV of the lowest in r²SCAN. HSE06's and rev-vdW-DF2's formation energies haven't been checked against measurements. The charge in mid-gap is 0 in r²SCAN+rVV10, 0 in HSE06, −1 in rev-vdW-DF2.", "r²SCAN+rVV10": {"program": "VASP, shifted towards our DFT code", "charge": 0, "energy_eV": -0.37}, "HSE06": {"program": "our DFT code", "charge": 0, "energy_eV": -0.36, "by_charge_with_fermi_level_at_valence_band_top_eV": {"+1": -1.06, "0": -0.36, "−1": 0.37}}, "rev-vdW-DF2": {"program": "VASP, shifted towards our DFT code", "charge": -1, "energy_eV": -0.22}, "agreement": {"on_the_sign": "they agree", "spread_eV": 0.15, "spread_as_percent_of_the_mean_size": 47}}, "explaining_quantities": {"about": "These are for the first supercell, and the charges that came out stable, except those whose energy is only an estimate. Each functional relaxes from the last one's structure, and stops once it's predicted to gain under 8 meV more (16 in r²SCAN, after its first step), so distances may be a few hundredths of an Å off its own minimum, or still the last one's. One k-point can split bonds that should be equal, by as much as 6% for a soft centre in a narrow gap, and so a splitting of that size doesn't show a real distortion. A guest's move off its site may be false too. Orbitals are Kohn–Sham ones at the supercell's one k-point, which misses the band edges, and count from that functional's own valence-band top with no correction for the cell's charge, so they aren't transition levels. The nearest atoms needn't all be bonded.", "host_band_edges_on_r²SCAN+rVV10's_structure_with_the_mean_potentials_aligned": {"r²SCAN+rVV10": {"valence_band_top_eV": 0.0, "conduction_band_bottom_eV": 1.1}, "HSE06": {"valence_band_top_eV": -0.16, "conduction_band_bottom_eV": 1.3}}, "host_static_permittivity_in_r²SCAN_principal_values": [17.0, 17.6, 21.9], "r²SCAN+rVV10": {"moments_and_shares": "within VASP's atomic spheres", "nearest_atoms_of_the_replaced_atom_Å": {"S": [2.44], "Se": [2.57, 2.59]}, "by_charge": {"+1": {"nearest_atoms_Å": {"S": [2.27], "Se": [2.36, 2.45, 2.63]}, "guest_off_its_site_Å": 0.71, "largest_move_of_a_host_atom_Å": 0.58, "the_cell's_moment_μB": 0, "highest_filled_orbital": {"eV": -0.19, "percent_on_the_guest": 0}, "lowest_empty_orbital": {"eV": 1.01, "percent_on_the_guest": 8}}, "0": {"no_atom_moved_in_this_functional": true, "nearest_atoms_Å": {"S": [2.34], "Se": [2.47, 2.54]}, "guest_off_its_site_Å": 0.23, "largest_move_of_a_host_atom_Å": 0.22, "the_cell's_moment_μB": 1, "moment_on_the_guest_μB": 0.15, "highest_filled_orbital": {"eV": 0.21, "percent_on_the_guest": 16}, "lowest_empty_orbital": {"eV": 0.92, "percent_on_the_guest": 15}}, "-1": {"nearest_atoms_Å": {"S": [2.39], "Se": [2.52, 2.58], "Ge": [2.79]}, "guest_off_its_site_Å": 0.16, "largest_move_of_a_host_atom_Å": 0.57, "the_cell's_moment_μB": 0, "highest_filled_orbital": {"eV": 0.25, "percent_on_the_guest": 11}, "lowest_empty_orbital": {"eV": 1.24, "percent_on_the_guest": 1}}}}, "HSE06": {"moments_and_shares": "Hirshfeld's and Voronoi's, in our DFT code", "nearest_atoms_of_the_replaced_atom_Å": {"S": [2.43], "Se": [2.57, 2.57]}, "by_charge": {"+1": {"nearest_atoms_Å": {"S": [2.27], "Se": [2.37, 2.45, 2.6]}, "guest_off_its_site_Å": 0.73, "largest_move_of_a_host_atom_Å": 0.63, "the_cell's_moment_μB": 0, "highest_filled_orbital": {"eV": -0.19, "percent_on_the_guest": 0}, "lowest_empty_orbital": {"eV": 1.39, "percent_on_the_guest": 10}}, "0": {"nearest_atoms_Å": {"S": [2.33], "Se": [2.48, 2.53]}, "guest_off_its_site_Å": 0.23, "largest_move_of_a_host_atom_Å": 0.2, "the_cell's_moment_μB": 1, "moment_on_the_guest_μB": 0.34, "highest_filled_orbital": {"eV": 0.3, "percent_on_the_guest": 25}, "lowest_empty_orbital": {"eV": 1.23, "percent_on_the_guest": 24}}, "-1": {"nearest_atoms_Å": {"S": [2.38], "Se": [2.48, 2.52], "Ge": [2.65]}, "guest_off_its_site_Å": 0.11, "largest_move_of_a_host_atom_Å": 0.87, "the_cell's_moment_μB": 0, "highest_filled_orbital": {"eV": 0.13, "percent_on_the_guest": 14}, "lowest_empty_orbital": {"eV": 1.62, "percent_on_the_guest": 1}}}}, "DD-RSH-CAM": {"moments_and_shares": "Hirshfeld's and Voronoi's, in our DFT code", "nearest_atoms_of_the_replaced_atom_Å": {"S": [2.43], "Se": [2.57, 2.58]}, "by_charge": {"+1": {"nearest_atoms_Å": {"S": [2.27], "Se": [2.37, 2.45, 2.59]}, "guest_off_its_site_Å": 0.73, "largest_move_of_a_host_atom_Å": 0.63, "the_cell's_moment_μB": 0, "highest_filled_orbital": {"eV": -0.17, "percent_on_the_guest": 0}, "lowest_empty_orbital": {"eV": 1.37, "percent_on_the_guest": 10}}, "0": {"nearest_atoms_Å": {"S": [2.33], "Se": [2.48, 2.53]}, "guest_off_its_site_Å": 0.23, "largest_move_of_a_host_atom_Å": 0.21, "the_cell's_moment_μB": 1, "moment_on_the_guest_μB": 0.32, "highest_filled_orbital": {"eV": 0.29, "percent_on_the_guest": 24}, "lowest_empty_orbital": {"eV": 1.16, "percent_on_the_guest": 24}}, "-1": {"nearest_atoms_Å": {"S": [2.38], "Se": [2.48, 2.53], "Ge": [2.64]}, "guest_off_its_site_Å": 0.11, "largest_move_of_a_host_atom_Å": 0.87, "the_cell's_moment_μB": 0, "highest_filled_orbital": {"eV": 0.13, "percent_on_the_guest": 14}, "lowest_empty_orbital": {"eV": 1.58, "percent_on_the_guest": 1}}}}}, "structure": {"host": {"relaxed_in": "r²SCAN+rVV10", "relaxed_by": "our DFT code", "cell": {"a": 5.879, "b": 5.879, "c": 11.485, "alpha": 101.76, "beta": 102.22, "gamma": 100.71}, "sites": [["Ge", "2i", 0.1277, 0.246, 0.1248], ["Ge", "2i", 0.2418, 0.616, 0.6208], ["Ge", "2i", 0.2437, 0.8702, 0.3798], ["Ge", "2i", 0.3627, 0.2547, 0.8678], ["Se", "2i", 0.2075, 0.697, 0.1512], ["Se", "2i", 0.2975, 0.8064, 0.8498], ["Se", "2i", 0.3033, 0.2989, 0.3545], ["S", "2i", 0.1889, 0.2112, 0.6502]], "starting_structure": "an ordered model of a disordered alloy, made by putting other elements into a structure from the Materials Project or the Crystallography Open Database and relaxing it with the learned potential PET-OMat"}, "defect_in_r²SCAN+rVV10": {"supercell_vectors_Å": [[-11.759, 0.017, -0.021], [3.539, -2.952, -10.849], [-3.71, -11.548, 0.007]], "the_16_nearest_atoms_from_the_guest_by_charge_Å": {"+1": [["S", 0.14, -2.25, -0.28], ["Se", -0.26, 0.63, 2.26], ["Se", 2.34, 0.57, -0.44], ["Se", -2.56, 0.43, -0.39], ["S", -0.69, 3.4, -0.27], ["Ge", 0.76, -2.75, 2.1], ["Ge", -2.79, 0.17, 2.2], ["Ge", -2.22, -2.73, -0.59], ["Ge", 3.19, 0.13, 2.02], ["Ge", -1.68, -0.62, -3.33], ["Ge", -0.39, 3.23, 2.15], ["Se", 1.6, -0.98, -3.5], ["Ge", 0.59, 2.24, -3.3], ["Se", -2.68, -2.37, 1.91], ["Ge", 2.52, 3.14, -0.59], ["Ge", -3.01, 2.95, -0.73]], "0": [["S", -0.1, -2.3, 0.39], ["Se", 2.38, 0.57, 0.36], ["Se", -0.6, 0.61, 2.39], ["Se", 1.26, -0.97, -2.72], ["Ge", -2.11, -0.42, -2.33], ["Ge", 0.12, 2.29, -2.34], ["Se", -3.52, 0.58, 0.4], ["Ge", -2.49, -2.67, 0.1], ["S", -1.21, 3.54, 0.44], ["Ge", 0.36, -2.62, 2.8], ["Ge", 2.31, 3.11, 0.1], ["Ge", 2.78, 0.23, 2.89], ["S", -2.23, 1.95, -2.78], ["Ge", -3.06, 0.23, 2.9], ["Ge", -0.73, 3.12, 2.8], ["Ge", 3.42, -2.68, 0.11]], "-1": [["S", -0.02, -2.35, 0.44], ["Se", 2.43, 0.5, 0.41], ["Se", -0.52, 0.55, 2.47], ["Ge", -1.98, -0.36, -1.93], ["Ge", 0.19, 2.23, -2.16], ["Se", 1.37, -1.07, -2.76], ["Se", -3.46, 0.49, 0.39], ["S", -1.09, 3.45, 0.42], ["Ge", -2.4, -2.75, 0.13], ["Ge", 2.42, 3.03, 0.14], ["S", -2.13, 1.93, -2.64], ["Ge", 0.41, -2.69, 2.82], ["Ge", 2.87, 0.17, 2.93], ["Ge", -2.97, 0.16, 2.94], ["Ge", -0.66, 3.05, 2.82], ["Ge", 3.46, -2.76, 0.16]]}}}, "notes": {"on all the methods": ["Charges from +1 to −1 were calculated, in a supercell of 64 atoms whose images lie 11.8 Å apart. There, at one mean-value k-point, away from Γ, VASP relaxed 63 defect structures with PBEsol, and then, with r²SCAN+rVV10, the best at each charge that the defect held. A relaxation stops, often at its first step in the second functional, once it is predicted to gain under 4 meV more in the first or 8 meV in the second (16 after its first step), and that gain is counted. One that runs out of steps may have up to 50 meV left. The size correction (after Kumagai and Oba) uses a static permittivity of 17 to 22 by axis. Of the structures in PBEsol, 20 began from random distortions on the reported site, at charges of +1, 0 and −1. Where PBEsol left other forms near the best there, the lowest few were relaxed in r²SCAN+rVV10 too. Last, four in PBEsol began from the best structure of a nearby charge. That stage found no clearly lower state that is counted. Since the first supercell's size can decide between close structures, one more of them, at a charge of 0, was relaxed in r²SCAN+rVV10 in a larger one too. No clearly lower state came of that. Each of three sites of Ge had its own search through the charges. The numbers here are for the site Ge2, on which the defect costs least in r²SCAN+rVV10, to within 0.05 eV, at a charge of 0. Of the four sites that Ge has, only three were calculated.", "The levels on the other sites are only for information, and are from r²SCAN+rVV10's energies in the first supercell, counted from HSE06's valence-band top. On Ge3 it costs 0.02 eV less in mid-gap, and has (+1/0) at 0.65 eV; (0/−1) at 0.67 eV. On Ge1 it costs 0.10 eV more in mid-gap, and has (+1/0) at 0.59 eV; (0/−1) at 0.94 eV.", "Only the nearest neighbours are listed, so longer bonds may be left out.", "An element's sites are numbered in the order in which the structure lists them.", "Every value leaves out spin–orbit coupling, which in r²SCAN+rVV10 hardly changes the host's gap.", "The host was relaxed with its symmetry kept. On a coarser k-mesh that both codes took, VASP's gap with the supercell's PAW files differs from our DFT code's in HSE06 by −0.006 eV (−0.4%), and in DD-RSH-CAM by +0.026 eV (+1.8%).", "DD-RSH-CAM's share of exact exchange comes from the electronic permittivity in r²SCAN, and wasn't made self-consistent. Fitted to the screening in the random-phase approximation on r²SCAN's bands, its inverse range is 1.24 Å⁻¹.", "The search can still miss a lower structure. In 91 settled defects of a random sample, twelve further random starting structures at each charge that they held lowered the least energy at some Fermi level by over 0.1 eV in 11, in r²SCAN's first supercell. The median of those falls was 0.4 eV (17% of the gap), and the largest 1.9 eV. Counting unstable charges too, 27 of 424 states fell by over 0.1 eV. This record's values include no such further random structures.", "To scale any error here, 0.1 eV is 6.9% of this crystal's gap in HSE06. The tests and other runs of ours that the methods' notes cite mostly used earlier builds of the programs."], "on r²SCAN+rVV10": ["Aligned by the mean electrostatic potential, HSE06's valence-band top lies 0.16 eV below r²SCAN+rVV10's, and its conduction-band bottom 0.19 eV above r²SCAN+rVV10's, whose gap is 1.10 eV with the supercell's settings. Unless it is said below, a deep level stays put while those edges move, so its depth changes by that edge's shift.", "With r²SCAN+rVV10, VASP also relaxed the states that are stable or nearly so in a larger supercell, of 144 atoms whose images lie 15.6 Å apart, and corrected them likewise. That changed their energies by +0.01 eV at +1, −0.03 eV at 0 and −0.01 eV at −1. In that cell they and the perfect crystal were last relaxed with four k-points in place of one, which by itself changed their energies by up to 0.05 eV. The results include those changes, while the structures and the relaxation that follows a capture are the first cell's. Any other charge takes the change of the nearest one that was repeated. Counting from the valence-band top, the first cell alone gave (+1/0) at 0.63 eV; (0/−1) at 0.77 eV.", "At a charge of −1, it has 1 S at 2.39 Å, 2 Se at 2.52 to 2.58 Å and 1 Ge at 2.79 Å, where Ge had 1 S at 2.44 Å and 2 Se at 2.57 Å. At a charge of 0, with one unpaired electron, it has 1 S at 2.34 Å and 2 Se at 2.47 to 2.54 Å, where Ge had 1 S at 2.44 Å and 2 Se at 2.57 Å. At a charge of +1, it has 1 S at 2.27 Å and 3 Se at 2.36 to 2.63 Å, where Ge had 1 S at 2.44 Å and 2 Se at 2.57 Å, and lies 0.7 Å off the site.", "These energies put the crystal 31 meV per atom above its competing phases of other formulas, so it is taken as level with them, which narrows the chemical potentials' range or fixes them.", "At a charge of −1 the defect can capture a hole from the valence-band top, which frees 0.79 eV. The atoms then move, by 5.2 amu^½ Å in mass-weighted distance, and give 0.34 eV to phonons, so the emission peaks at 0.45 eV. Of that relaxation, 0.05 eV is the correction for the cell's size, mostly for the ions' polarisation beyond it. The motion and its forces are only those within the cell. By the forces that set off that motion, the phonons' mean energy is 18 meV, and so the Huang–Rhys factor is 19. That makes the band 0.19 eV wide at half its height in the cold, and 0.32 eV at 300 K. The two states' parabolas cross 0.15 eV up, which is the classical barrier to capture without light. Any error in HSE06's gap passes into these energies. Stiff modes rule the phonons' mean energy, so the Huang–Rhys factor is a lower bound. In our tests of an earlier version of this method in GaN, emission peaks were 0.15 to 0.9 eV too low, or 4 to 26% of its gap.", "The charge 0 is stable by only 0.10 eV, which is within this method's error, so it may not be stable at all.", "The chemical potentials rest on energies at 0 K in r²SCAN+rVV10, by our DFT code, of the elements, the host and any competing phases, each relaxed within its symmetry and searched for lower magnetic states in small cells. Those phases were picked from lists of known and predicted crystals by earlier calculations and learned potentials' estimates, so one may have been missed. Unmeasured cells that seem to be only the host with a little of the guest weren't counted."], "on HSE06": ["Our DFT code then relaxed the perfect cell and four of the defect's structures in HSE06, on the same lattice but without dispersion forces. The perfect cell's atoms moved by up to 0.02 Å, which gained 0.02 eV, and the defect's structures were given the same moves beforehand. The valence-band top and the gap of 1.47 eV are HSE06's by our DFT code for the crystal's own cell, whose atoms were relaxed likewise, but on a k-mesh and with its symmetry kept. That widened the gap by 0.01 eV.", "At each structure's end our DFT code searched for a lower electronic state, with the net spin free. The atoms were held in that search, so it can miss a state that is lower only once they have moved. For the states that count it found none more than 0.03 eV lower.", "At a charge of −1 the defect was also relaxed from the structure and spin that it has in DD-RSH-CAM, which gave no clearly lower state that it holds tightly.", "With r²SCAN+rVV10, VASP also relaxed the states that are stable or nearly so in a larger supercell, of 144 atoms whose images lie 15.6 Å apart, and corrected them likewise. That changed their energies by +0.01 eV at +1, −0.03 eV at 0 and −0.01 eV at −1. In that cell they and the perfect crystal were last relaxed with four k-points in place of one, which by itself changed their energies by up to 0.05 eV. HSE06 wasn't run in that cell, and its energies at those charges are given the same changes. Any other charge takes the change of the nearest one that was repeated.", "As the Fermi level rises through the gap, the defect's charge goes from +1 to 0, then −1. (+1/0) lies 0.70 eV above the valence-band top and 0.77 eV below the conduction-band bottom. (0/−1) lies 0.73 eV above the valence-band top and 0.73 eV below the conduction-band bottom.", "Counting from the valence-band top, the study from r²SCAN+rVV10's energies, in HSE06's gap of 1.46 eV on r²SCAN's structure, has (+1/0) at 0.58 eV; (0/−1) at 0.79 eV.", "At a charge of −1, it has 1 S at 2.38 Å, 2 Se at 2.48 to 2.52 Å and 1 Ge at 2.65 Å, where Ge had 1 S at 2.44 Å and 2 Se at 2.56 Å, and one Ge atom has moved 0.9 Å towards the defect's site. At a charge of 0, with one unpaired electron and 34% of the atoms' spin on one Al, it has 1 S at 2.33 Å and 2 Se at 2.48 to 2.53 Å, where Ge had 1 S at 2.44 Å and 2 Se at 2.56 Å. At a charge of +1, it has 1 S at 2.27 Å and 3 Se at 2.37 to 2.60 Å, where Ge had 1 S at 2.44 Å and 2 Se at 2.56 Å, and lies 0.7 Å off the site.", "The defect's own relaxation in HSE06 gained 0.04 eV at +1, 0.01 eV at 0 and 0.10 eV at −1.", "At a charge of −1 the defect can capture a hole from the valence-band top, which frees 0.73 eV. The atoms then move, by 8.1 amu^½ Å in mass-weighted distance, and give 0.45 eV to phonons, so the emission peaks at 0.28 eV. Of that relaxation, 0.05 eV is the correction for the cell's size, mostly for the ions' polarisation beyond it. The motion and its forces are only those within the cell. By the forces that set off that motion, the phonons' mean energy is 16 meV, and so the Huang–Rhys factor is 28. That makes the band 0.20 eV wide at half its height in the cold, and 0.37 eV at 300 K. The two states' parabolas cross 0.04 eV up, which is the classical barrier to capture without light. Any error in HSE06's gap passes into these energies. Stiff modes rule the phonons' mean energy, so the Huang–Rhys factor is a lower bound. By these energies so much of what the capture frees goes to phonons that it would hardly give light, so its peak and width are only for information. This hybrid's light, as it's calculated here, wasn't checked against measurement.", "The charge 0 is stable by only 0.02 eV, which is within this method's error, so it may not be stable at all."], "on DD-RSH-CAM": ["Our DFT code then relaxed the perfect cell and four of the defect's structures in DD-RSH-CAM, on the same lattice but without dispersion forces. The perfect cell's atoms moved by up to 0.02 Å, which gained 0.01 eV, and the defect's structures were given the same moves beforehand. The valence-band top and the gap of 1.41 eV are DD-RSH-CAM's by our DFT code for the crystal's own cell, whose atoms were relaxed likewise, but on a k-mesh and with its symmetry kept. That hardly changed the gap. DD-RSH-CAM's share of exact exchange falls from 100% at short range to 8% at long range, which is the inverse of the crystal's electronic permittivity, and is half way between at 0.4 Å.", "At each structure's end our DFT code searched for a lower electronic state, with the net spin free. The atoms were held in that search, so it can miss a state that is lower only once they have moved. For the states that count it found none more than 0.03 eV lower.", "At a charge of −1 the defect was also relaxed from the structure and spin that it has in HSE06, which gave the state that counts, whose gain on relaxing is from there.", "With r²SCAN+rVV10, VASP also relaxed the states that are stable or nearly so in a larger supercell, of 144 atoms whose images lie 15.6 Å apart, and corrected them likewise. That changed their energies by +0.01 eV at +1, −0.03 eV at 0 and −0.01 eV at −1. In that cell they and the perfect crystal were last relaxed with four k-points in place of one, which by itself changed their energies by up to 0.05 eV. DD-RSH-CAM wasn't run in that cell, and its energies at those charges are given the same changes. Any other charge takes the change of the nearest one that was repeated.", "As the Fermi level rises through the gap, the defect's charge goes from +1 to 0, then −1. (+1/0) lies 0.68 eV above the valence-band top and 0.73 eV below the conduction-band bottom. (0/−1) lies 0.72 eV above the valence-band top and 0.70 eV below the conduction-band bottom.", "Counting from the valence-band top, the study from r²SCAN+rVV10's energies, in HSE06's gap of 1.5 eV, has (+1/0) at 0.58 eV; (0/−1) at 0.79 eV. That puts (+1/0) 0.87 eV and (0/−1) 0.67 eV below HSE06's conduction-band bottom.", "At a charge of −1, it has 1 S at 2.38 Å, 2 Se at 2.48 to 2.53 Å and 1 Ge at 2.64 Å, where Ge had 1 S at 2.44 Å and 2 Se at 2.57 Å, and one Ge atom has moved 0.9 Å towards the defect's site. At a charge of 0, with one unpaired electron and 32% of the atoms' spin on one Al, it has 1 S at 2.33 Å and 2 Se at 2.48 to 2.53 Å, where Ge had 1 S at 2.44 Å and 2 Se at 2.57 Å. At a charge of +1, it has 1 S at 2.27 Å and 3 Se at 2.37 to 2.59 Å, where Ge had 1 S at 2.44 Å and 2 Se at 2.57 Å, and lies 0.7 Å off the site.", "The defect's own relaxation in DD-RSH-CAM gained 0.03 eV at +1, 0.01 eV at 0 and 0.01 eV at −1.", "At a charge of −1 the defect can capture a hole from the valence-band top, which frees 0.72 eV. The atoms then move, by 8.0 amu^½ Å in mass-weighted distance, and give 0.41 eV to phonons, so the emission peaks at 0.30 eV. Of that relaxation, 0.05 eV is the correction for the cell's size, mostly for the ions' polarisation beyond it. The motion and its forces are only those within the cell. The two states' parabolas cross 0.05 eV up, which is the classical barrier to capture without light. Any error in DD-RSH-CAM's gap passes into these energies. With the atoms held, the captured hole's level lies near its band as the supercell's own run has that, which needn't be at the edge from which these energies count. So it may be mixed with that band's states, which would weaken the forces, and the phonons' energy, the Huang–Rhys factor and any emission's width aren't settled. By these energies so much of what the capture frees goes to phonons that it would hardly give light, so its peak is only for information. This hybrid's light, as it's calculated here, wasn't checked against measurement.", "The charge 0 is stable by only 0.02 eV, which is within this method's error, so it may not be stable at all."]}, "run_times": ["HSE06 single point, with a search for lower states, in our DFT code, 2 runs (64 atoms): 350 to 663 s each on 8 vCPUs (Intel Xeon).", "HSE06 relaxation, with a search for lower states, in our DFT code, 5 runs (64 atoms): 213 to 578 s each on 8 vCPUs (AMD EPYC, Intel Xeon).", "HSE06 band edges of the host in our DFT code (16 atoms): 18 s on 16 vCPUs (AMD EPYC).", "HSE06 relaxation of the host's own cell in our DFT code (16 atoms): 236 s on 8 vCPUs (Intel Xeon).", "HSE06 band edges of the host in our DFT code (16 atoms): 35 s on 8 vCPUs (AMD EPYC).", "DD-RSH-CAM single point, with a search for lower states, in our DFT code, 2 runs (64 atoms): 487 to 921 s each on 8 vCPUs (Intel Xeon).", "DD-RSH-CAM relaxation, with a search for lower states, in our DFT code, 5 runs (64 atoms): 462 to 807 s each on 8 vCPUs (AMD EPYC, Intel Xeon).", "DD-RSH-CAM band edges of the host in our DFT code (16 atoms): 32 s on 16 vCPUs (AMD EPYC).", "DD-RSH-CAM relaxation of the host's own cell in our DFT code (16 atoms): 495 s on 8 vCPUs (Intel Xeon).", "DD-RSH-CAM band edges of the host in our DFT code (16 atoms): 177 s on 8 vCPUs (Intel Xeon).", "HSE06 single point of a reference in our DFT code, 2 runs (1 to 2 atoms): 11 to 16 s each on 8 vCPUs (AMD EPYC).", "r²SCAN+rVV10 single point, with a search for lower states, in our DFT code, 4 runs (64 atoms): 65 to 228 s each on 8 vCPUs (AMD EPYC, Intel Xeon).", "r²SCAN+rVV10 single point of a reference in our DFT code, 2 runs (1 to 2 atoms): 2 to 3 s each on 8 vCPUs (AMD EPYC).", "G₀W₀ of the host in our DFT code (16 atoms): 109 s on 16 vCPUs (Intel Xeon).", "G₀W₀ of a doped supercell in our DFT code, 2 runs (64 atoms): 195 to 201 s each on 16 vCPUs (Intel Xeon)."]}